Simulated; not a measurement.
{"formula": "Nd6Pd13Zn4", "space_group": "Im-3m", "property": "optical response and colour of a metal", "method": {"name": "r²SCAN", "program": "our DFT code", "known_error": "In our tests on 21 metals, its reflectance near 633 nm missed the measured one by 4 percentage points in the median, but by 19 to 28 in copper, TiN and AuAl₂, and in an earlier test by 38 in VN."}, "notes": ["The spectrum is that of independent particles, without local fields or spin–orbit coupling. The free electrons' damping isn't calculated, but taken as 0.1 eV. The transitions between bands are smeared by 0.1 eV, and their lifetimes, which would smooth peaks and dips, are left out.", "A reflectance is a flat surface's at normal incidence, and the colour is that of its mirror reflection in daylight. They and ε are means over polarisations. The film is free-standing and has that mean ε, and the sunlight is AM1.5G. The sphere is far smaller than the wavelength, and a value for a range is a mean over photon energy.", "The 4f electrons of Nd are held in the core, so every transition from or to them is missing.", "The lowest plasmon is taken as the first energy at which ε₁ rises through zero with an ε₂ under 2, or under 5 if that zero is sharp. The strongest peak of energy loss can lie far higher. Over 8 eV ε₁ often grazes zero, so the plasmon can be many eV wide, and another zero could have counted. Its energy hasn't been tested against measurement.", "The remaining notes are on the crystal's structure and ground state.", "Nd is calculated as trivalent, with its 4f electrons held in the core, so their moment and levels are left out. Its PAW file is pslibrary's, regenerated with an added f projector that was set by agreement with VASP."], "values": {"unscreened_plasma_energy_of_free_electrons_eV": 2.95, "lowest_plasmon_eV": 10.72, "interband_onset_eV": null, "reflectance_percent": {"450 nm": 50, "550 nm": 49, "633 nm": 56, "650 nm": 58}, "permittivity_at_633_nm": {"ε1": -3.8, "ε2": 17}, "interband_ε2": {"0.5 eV": 48, "0.75 eV": 52, "1 eV": 37, "1.25 eV": 30, "1.5 eV": 24, "2 eV": 16, "3 eV": 13, "5 eV": 7.1}, "plasmonic_quality_−ε1/ε2_at_633_nm": 0.22, "colour_CIELAB": {"L*": 76, "a*": 5, "b*": 0, "C*": 5}, "sunlight_absorbed_by_an_opaque_piece_percent": 44, "daylight_through_a_10_nm_film_percent": 29, "absorption_of_a_small_sphere_in_water_um2_per_um3": {"400 to 700 nm": 17, "700 to 1350 nm": 5.0}, "mean_interband_ε2_from_800_to_2500_nm": 38}, "structure": {"cell": {"a": 9.61}, "sites": [["Nd", "12e", 0.3027, 0, 0], ["Pd", "2a", 0, 0, 0], ["Pd", "24h", 0, 0.3295, 0.3295], ["Zn", "8c", 0.25, 0.25, 0.25]], "relaxed_in": "r²SCAN", "starting_structure": "a calculated one from the Materials Project"}, "ground_state": {"method": "r²SCAN", "program": "our DFT code", "energy_above_hull_meV_per_atom": 0, "magnetic_order_without_4f_moments": "none"}, "notes_on_the_results": {"notes": ["The mean ε₁ first rises through zero at 0.44 eV, but with an ε₂ of 58 that is too damped to count as a plasmon. The lowest zero that is sharp, or has little loss, is the plasmon at 10.72 eV.", "The mean ε₂ of the transitions between bands is already over 1 at 0.3 eV, the lowest energy that is looked at, so no onset is given. A clear window, in which it stays under 1 just above the plasmon, is looked for only where the plasmon lies under 5 eV.", "The absorption of a small sphere of it in water has no strong, clear peak between 0.5 and 5 eV, but rises to 73 μm² per μm³ by 5 eV. The sphere's plasmon needs ε₁ near −3.5 and a small ε₂."]}, "run_times": {"this_property": ["Our DFT code, r²SCAN single point with independent-particle optics (23 atoms, 6×6×6 k-mesh, 398 bands, k·p interpolation between the k-points): 5.2 min on 4 vCPUs (AMD EPYC)."]}}